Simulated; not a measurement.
{"formula": "HgMnS2", "space_group": "R-3m", "property": "effective masses", "method": {"name": "r²SCAN without spin–orbit coupling or phonons, as the bare bands' conductivity masses, averaged over each edge's carriers at 300 K", "program": "The DFT code and BoltzTraP2 26.3.1", "known_error": "We have no test on magnets, whose masses depend strongly on the functional."}, "notes": ["A carrier's mass is the harmonic mean over directions.", "The distance to the next band is the least at one k-point, among the states within 0.1 eV of the edge.", "The moments are held in their order, which a real crystal may have lost at 300 K. Another order, even of nearly the same energy, can halve or double a heavy mass.", "The remaining notes are on the crystal's structure and ground state.", "r²SCAN can choose the wrong magnetic order, or give one to a crystal that really has none."], "caution": "Some of these results are doubtful; see the notes after them.", "values": {"electron_mass_mₑ": 0.77, "electron_masses_by_direction_mₑ": {"in the ab plane": 0.52, "along c": 21}, "electron_density_of_states_mass_mₑ": 3.9, "effective_density_of_conduction_states_at_300_K_per_cm3": 1.9e+20, "distance_to_the_next_conduction_band_of_its_spin_eV": 0.27, "hole_mass_mₑ": 0.38, "hole_masses_by_direction_mₑ": {"in the ab plane": 0.3, "along c": 0.87}, "hole_density_of_states_mass_mₑ": 2.5, "effective_density_of_valence_states_at_300_K_per_cm3": 1e+20, "distance_to_the_next_valence_band_of_its_spin_eV": 0.0}, "structure": {"cell": {"a": 3.362, "c": 27.114}, "sites": [["Hg", "3a", 0, 0, 0], ["Mn", "3b", 0, 0, 0.5], ["S", "6c", 0, 0, 0.1181]], "relaxed_in": "r²SCAN", "starting_structure": "a calculated one from the Alexandria database"}, "ground_state": {"method": "r²SCAN", "program": "dft", "energy_above_hull_meV_per_atom": 102, "magnetic_order": "antiferromagnetic"}, "notes_on_the_results": {"notes": ["The real crystal may be a metal, without these band edges.", "The magnetic cell is twice as large as the crystal's primitive cell. That folds the bands, so the next band can be the same one, brought from another wavevector.", "The remaining notes are on the crystal's structure and ground state.", "Another structure of this formula, one from the Materials Project in space group R3m, lies 66 meV per atom below the crystal.", "Calculated moments can open a gap as narrow as this crystal's in one that is really a metal, as r²SCAN's do in TaSe₂, though a real gap may also be wider."]}, "run_times": {"this_property": ["r²SCAN single point with band energies, 7 runs (8 atoms, 1,323 k-points, spin-polarised): from 16 s (bands at 2 k-points) to 45 s (bands at 320 k-points) on 16 vCPUs (Intel Xeon), summing to 3.1 min.", "BoltzTraP2, band interpolation and Boltzmann transport (8 atoms, 8 bands, 792 irreducible k-points): 42 s on 4 vCPUs (AMD EPYC).", "Together these used 52 vCPU-minutes."]}}